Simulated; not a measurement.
{"defect": "a vacancy of N", "place": "in the electrode's outer plane at interface 1", "stack": "amorphous SiO₂ between TaN(001) electrodes with 4.0 more O per nm²", "series": ["The electrode's outermost N site at interface 1, in a stack of amorphous SiO₂ between TaN(001) electrodes with 4.0 more O per nm², by what takes it", "A vacancy of N, in a stack of amorphous SiO₂ between TaN(001) electrodes with 4.0 more O per nm², by its depth"], "model": "The clean cell has 281 atoms and an area of 126 Å², with sides of 11.2 and 11.2 Å. It repeats the electrode and the oxide with no vacuum, so it's a shorted capacitor with two interfaces, whose outer planes of metal are 19.9 Å apart. The electrode is 5 atomic planes of stoichiometric rock-salt TaN(001). It has r²SCAN's lattice. The oxide has 5 O atoms beyond its formula for each interface. The learned potential PET-MAD melted the oxide and cooled it over 19 ps to its bulk's density, with springs that kept the electrode whole, the silica fully bonded and the layers from mixing. r²SCAN took the lowest of 3 such stacks, tried 28 local disturbances on it (none of the last round lowered it by over 0.06 eV), and relaxed its atoms and period. It is one model, and a real interface has many structures. A barrier comes from a straight line through the oxide's inner potentials, extended towards the metal, though in a glass they can bend. ", "method": "Plane-wave PAW DFT, with waves that fade out about a cutoff of 510 eV and end at 561, a shifted 2×2×1 k-mesh and 0.2 eV of Gaussian smearing, extrapolated to none. The meta-GGA r²SCAN relaxed all the atoms. The screened hybrid HSE06, the meta-GGA LAK and the GGA PBEsol are single points on its structures. Each functional's last run had a search for lower electronic states, and a free spin unless a note says otherwise. A hybrid gives the oxide the widest gap of these, and is the least suited to the metal. The learned potential PET-MAD relaxed 16 starts at this site. r²SCAN relaxed 2 of the resulting forms. Before r²SCAN's lowest form was chosen, another learned potential relaxed 64 distortions of the best so far, and r²SCAN relaxed 1 of the new forms that it gave. The lattice is the clean stack's. Every formation energy includes r²SCAN's step to a 4×4×1 mesh, which is +0.03 eV. The oxide's band edges are its bulk's in the same functional, lined up by the potential at its inner atoms. A glass's lie in the tails of its bands. The cell is neutral, so any charge on the defect comes from the electrodes, whose Fermi level sets it. Every value is for this cell's 8.0 × 10¹³ defects per cm², with no correction to a lone defect. Inside the oxide that density favours smaller charges, lowers a positive defect's levels and raises a negative one's. No value has vibrations or temperature.", "known_errors": "Against 10 measured barriers for electrons, in stacks with stoichiometric interfaces, HSE06 was 1.34 eV off on average (42% of their size), mostly too low. That failed our check, as it did no better between like cases than predicting no change. Against 8 measured barriers for electrons, in stacks with oxidised interfaces, HSE06 was 0.80 eV off on average (25% of their size), mostly too low. That failed our check, as it did no better between like cases than predicting no change. A defect's shift of the barrier had the measured sign in 9 of 9 cases in HSE06, as a median over sites, though 7 of those medians were under 0.1 eV. No formation energy or size of a shift was checked. Where this model's barriers differ from a real gate's, a defect inside the oxide can take another charge there, and its energy differs by about its charge times that. In r²SCAN, doubling the cell's area (at one k-point) lowered the formation energies of charged defects inside the oxide by 0.07 to 0.21 eV in HfO₂ (four cases, averaging 3.5% of their mean size) and by 0.4 to 0.5 eV in SiO₂ (three, 23%). It moved two in amorphous Al₂O₃ by −0.1 and +0.7 eV, the second of which had rebuilt the small cell's glass, and two at an interface by up to 0.06 eV. A harder search, from other random starts, agreed within 0.02 eV in 22 of 23 sampled cases, and lowered one O vacancy in a glass by 1.4 eV (23%). Both used only PET-MAD. Further starts from another learned potential lowered 5 of 50 cases by over 0.1 eV, by a median of 0.4 eV (19%) and up to 4.8, and the method says whether this case had those. No search annealed, so a lower form can still be missed, above all in a glass.", "conventions": "A formation energy exchanges atoms with N₂ molecules. Edges and peaks count from the Fermi level, and the near atoms' places from the defect, with z rising through the oxide from interface 1 to 2. The barrier runs from the Fermi level to the oxide's conduction edge. The bands' shift fades towards a far electrode because the two are shorted. The barrier's shift follows that of the bands back to the nearer interface, and a positive one raises the electrode's effective work function.", "the_site_in_the_clean_stack_in_r²SCAN": [{"atom": "N105", "bonds_angstrom": ["Ta 2.14", "Ta 2.20", "Ta 2.23", "Ta 2.27", "Ta 2.30"], "bader_charge": -1.75}], "formation_energy_eV": {"HSE06": 2.24, "LAK": 2.24, "r²SCAN": 2.47, "PBEsol": 2.51}, "electron_barrier_of_the_clean_interface_eV": {"HSE06": 3.34, "LAK": 2.73, "r²SCAN": 3.01, "PBEsol": 2.63}, "shift_of_that_barrier_eV": {"HSE06": -0.04, "LAK": -0.02, "r²SCAN": -0.02, "PBEsol": -0.01}, "agreement_of_the_functionals": {"formation_energy": "the same sign in all, with a spread of 0.27 eV, or 11% of its mean size", "shift_of_the_barrier": "within 0.02 eV of zero in some, with a spread of 0.03 eV"}, "relaxed_structure": {"r²SCAN": {"bonds_angstrom": {"Ta109": {"O276": 1.94, "N115": 2.13, "N106": 2.2, "N79": 2.25, "N107": 2.29}, "Ta81": {"N103": 2.13, "N89": 2.19, "N80": 2.24, "N79": 2.25, "N53": 2.43}, "Ta110": {"O218": 1.88, "N107": 2.14, "N108": 2.17, "N80": 2.21, "N120": 2.32}, "Ta130": {"O273": 1.92, "N111": 2.11, "N127": 2.14, "N103": 2.19, "N115": 2.27}, "Ta123": {"O240": 2.01, "N120": 2.11, "N112": 2.23, "N89": 2.29, "N111": 2.31}}, "distances_across_the_vacancy_angstrom": {"Ta109–Ta110": {"now": 3.2, "clean": 3.03}, "Ta81–Ta110": {"now": 2.87, "clean": 3.06}, "Ta130–Ta123": {"now": 3.16, "clean": 3.12}, "Ta109–Ta81": {"now": 2.91, "clean": 3.13}, "Ta109–Ta130": {"now": 3.28, "clean": 3.17}, "Ta110–Ta123": {"now": 3.24, "clean": 3.31}}, "largest_move_of_a_host_atom_angstrom": {"within 5 Å": 0.51, "beyond": 0.19}, "near_atoms_angstrom": {"Ta81": [-0.01, 0.06, -1.72], "Ta109": [0.52, -2.15, 0.1], "Ta123": [-0.45, 2.19, 0.29], "Ta110": [-2.22, -0.5, 0.03], "Ta130": [2.28, 0.61, 0.11], "O240": [-0.18, 1.62, 2.19], "N103": [2.08, 0.32, -2.06], "N89": [-0.41, 2.2, -2.0], "N79": [0.37, -2.12, -2.14], "O276": [0.23, -2.29, 2.01], "N115": [2.58, -1.64, 0.03], "N80": [-2.18, -0.27, -2.17], "N120": [-2.52, 1.78, 0.21], "N107": [-1.73, -2.58, -0.03], "O218": [-2.42, -0.59, 1.9], "N111": [1.81, 2.66, 0.14], "O273": [2.51, 0.45, 2.01], "N53": [0.08, 0.16, -4.14], "N106": [0.9, -4.32, -0.01], "N108": [-4.36, -0.79, -0.13], "N112": [-0.84, 4.38, 0.48], "N127": [4.39, 0.96, -0.11]}}}, "other_minima_without_the_electronic_search": {"r²SCAN": [{"eV_higher": 0.31}, {"eV_higher": 1.11}]}, "electrons": {"HSE06": {"oxide_edges_nearest_the_defect_in_the_clean_stack_eV": {"valence": -4.13, "conduction": 3.34}, "bader_charges": {"Ta109": 2.04, "Ta81": 1.26, "Ta110": 2.05, "Ta130": 2.17, "Ta123": 2.0}, "their_changes_from_the_clean_stack": {"Ta109": -0.42, "Ta81": -0.58, "Ta110": -0.26, "Ta130": -0.37, "Ta123": -0.27}, "spin_on_the_near_atoms_muB": 0.0, "shift_of_the_oxide's_bands_eV_by_distance_from_that_interface": {"4 Å": -0.05, "7 Å": -0.03, "10 Å": -0.03, "13 Å": -0.03, "16 Å": -0.02}}, "LAK": {"oxide_edges_nearest_the_defect_in_the_clean_stack_eV": {"valence": -3.49, "conduction": 2.73}, "bader_charges": {"Ta109": 2.09, "Ta81": 1.29, "Ta110": 2.11, "Ta130": 2.23, "Ta123": 2.07}, "their_changes_from_the_clean_stack": {"Ta109": -0.44, "Ta81": -0.62, "Ta110": -0.28, "Ta130": -0.37, "Ta123": -0.28}, "spin_on_the_near_atoms_muB": 0.0, "shift_of_the_oxide's_bands_eV_by_distance_from_that_interface": {"4 Å": -0.03, "7 Å": -0.02, "10 Å": -0.02, "13 Å": -0.02, "16 Å": -0.01}}, "r²SCAN": {"oxide_edges_nearest_the_defect_in_the_clean_stack_eV": {"valence": -3.36, "conduction": 3.01}, "bader_charges": {"Ta109": 2.0, "Ta81": 1.25, "Ta110": 2.01, "Ta130": 2.12, "Ta123": 1.97}, "their_changes_from_the_clean_stack": {"Ta109": -0.42, "Ta81": -0.56, "Ta110": -0.26, "Ta130": -0.37, "Ta123": -0.28}, "spin_on_the_near_atoms_muB": 0.0, "shift_of_the_oxide's_bands_eV_by_distance_from_that_interface": {"4 Å": -0.03, "7 Å": -0.02, "10 Å": -0.02, "13 Å": -0.02, "16 Å": -0.01}}, "PBEsol": {"oxide_edges_nearest_the_defect_in_the_clean_stack_eV": {"valence": -3.0, "conduction": 2.63}, "bader_charges": {"Ta109": 1.89, "Ta81": 1.21, "Ta110": 1.9, "Ta130": 1.99, "Ta123": 1.86}, "their_changes_from_the_clean_stack": {"Ta109": -0.4, "Ta81": -0.51, "Ta110": -0.25, "Ta130": -0.35, "Ta123": -0.26}, "spin_on_the_near_atoms_muB": 0.0, "shift_of_the_oxide's_bands_eV_by_distance_from_that_interface": {"4 Å": -0.02, "7 Å": -0.01, "10 Å": -0.02, "13 Å": -0.02, "16 Å": -0.01}}}, "run_times": ["search of the defect's forms with the learned potential PET-MAD (280 atoms): 264 s on 16 vCPUs (Intel Xeon).", "relaxation with r²SCAN, 4 runs (280 to 281 atoms): 135 to 1,005 s each on 16 vCPUs (AMD EPYC, Intel Xeon).", "single point with r²SCAN, 4 runs (280 to 281 atoms): 363 to 711 s each on 32 vCPUs (AMD EPYC, Intel Xeon).", "relaxations with a learned potential, and not DFT (280 atoms): 20 s on one shared H100.", "single point with HSE06, 2 runs (280 to 281 atoms): 192 to 201 s each on one H200.", "single point with LAK, 2 runs (280 to 281 atoms): 845 to 858 s each on 32 vCPUs (AMD EPYC).", "single point with PBEsol, 2 runs (280 to 281 atoms): 390 to 411 s each on 32 vCPUs (AMD EPYC)."]}